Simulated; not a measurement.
{"formula": "La8Te4SeS3", "space_group": "R-3m", "property": "relaxed structure and formation energy", "method": {"name": "r²SCAN+rVV10", "program": "dft"}, "notes": ["A learned potential took the relaxation's first steps, and DFT finished it. No distortion of lower symmetry was looked for, except any that an order of spins or orbitals brings, so the crystal may be unstable against one.", "The values with spin–orbit coupling rest on a further run, with no atom moved. All the others leave it out.", "The hull is built from a list of measured and predicted phases of these elements, in the same method. Most of those were relaxed by a learned potential and then loosely by DFT, which in a few left the potential's cell as it was.", "The states at the Fermi level are averaged over about 0.1 eV.", "A label such as La1 counts that element's sites, in the structure's order.", "Our list of phases has no other structure of this formula, so none was compared."], "structure": {"cell": {"a": 8.683, "c": 21.847}, "sites": [["La", "6c", 0, 0, 0.2369], ["La", "18h", 0.1628, 0.8372, 0.0954], ["Te", "3a", 0, 0, 0], ["Te", "9e", 0.5, 0, 0], ["Se", "3b", 0, 0, 0.5], ["S", "9d", 0.5, 0, 0.5]], "relaxed_in": "r²SCAN+rVV10", "before_relaxation": {"source": "a calculated one from the Alexandria database", "space_group": "R-3m", "cell": {"a": 8.709, "c": 21.909}, "sites": [["La", "6c", 0, 0, 0.2368], ["La", "18h", 0.1627, 0.8373, 0.0954], ["Te", "3a", 0, 0, 0], ["Te", "9e", 0.5, 0, 0], ["Se", "3b", 0, 0, 0.5], ["S", "9d", 0.5, 0, 0.5]]}}, "values": {"formation_energy_eV_per_atom": -2.126, "energy_above_hull_meV_per_atom": 4, "cohesive_energy_eV_per_atom": 5.61, "band_gap_eV": 0.0, "states_at_fermi_level_per_eV_per_atom": 0.32, "unenhanced_sommerfeld_coefficient_mJ_per_K2_per_mol_of_atoms": 0.75, "density_g_per_cm3": 6.27, "volume_Å3_per_atom": 29.72, "magnetic_order": "none", "formation_energy_with_spin_orbit_eV_per_atom": -2.123, "band_gap_with_spin_orbit_eV": 0.0, "states_at_fermi_level_with_spin_orbit_per_eV_per_atom": 0.32, "dimensions_of_bonding": 3, "is_polar": false, "nearest_neighbours_Å": {"La–S": 2.93, "La–Se": 3.0, "La–Te": 3.21}, "neighbours": {"La1": "3 S at 2.94 Å, 3 Te at 3.27 Å and 3 La at 3.94 Å [LaS₃Te₃ octahedron, angles 83 to 95°]", "La2": "2 S at 2.93 Å, 1 Se at 3.00 Å, 3 Te (1 at 3.21 and 2 at 3.28 Å) and 3 La (1 at 3.94 and 2 at 4.04 Å) [LaS₂SeTe₃ octahedron, angles 83 to 96°]", "Te1": "6 La at 3.21 Å", "Te2": "6 La (2 at 3.27 and 4 at 3.28 Å)", "Se": "6 La at 3.00 Å", "S": "6 La (4 at 2.93 and 2 at 2.94 Å)"}, "lowest_mixture_of_other_formulas": [{"formula": "LaTe", "space_group": "Fm-3m", "share_of_atoms": 0.5, "formation_energy_eV_per_atom": -1.842, "structure_is_from": "the Materials Project"}, {"formula": "LaS", "space_group": "Fm-3m", "share_of_atoms": 0.375, "formation_energy_eV_per_atom": -2.466, "structure_is_from": "the Materials Project"}, {"formula": "LaSe", "space_group": "Fm-3m", "share_of_atoms": 0.125, "formation_energy_eV_per_atom": -2.274, "structure_is_from": "the Materials Project"}], "energy_above_that_mixture_meV_per_atom": 4}, "notes_on_the_results": {"notes": ["Through its 3 Te and 3 S, La1 shares edges with 12 La, and corners with 6 La (La–S/Te–La 180°). Through its 3 Te, 1 Se and 2 S, La2 shares edges with 12 La, and corners with 6 La (La–S/Se/Te–La 180°).", "The formation energy is relative to double hcp La, trigonal Te, trigonal Se and orthorhombic S₈.", "No lower state came from starting with parallel spins."], "on_the_method": {"known_error": "On compounds with a large volume per atom in our tests, it missed measured formation enthalpies by 0.06 eV per atom and volumes by 1.7% on average. Its competing phases and elements may have used any of our builds. Put on one zero, their energies agreed within 0.13 meV per atom in nine of ten, but about one magnetic run in fifty ended in another state."}}, "run_times": {"relaxation_and_ground_state": ["The learned potential PET-MAD, first guess at the structure, which DFT may not use (16 atoms): 13 s on 4 vCPUs (Intel Xeon).", "r²SCAN+rVV10 single point, 2 runs (16 atoms): 13 s (4×4×4 k-mesh, light settings) and 35 s (25 k-points, spin-polarised) on 4 vCPUs (AMD EPYC).", "r²SCAN+rVV10 single point, 3 runs (16 atoms): from 9 s (4×4×4 k-mesh, spin-polarised, light settings) to 21 s (448 k-points) on 16 vCPUs (AMD EPYC), summing to 40 s.", "r²SCAN+rVV10 relaxation (16 atoms, 108 k-points, 4 steps): 8 s on 16 vCPUs (AMD EPYC).", "r²SCAN+rVV10 single point with band energies (16 atoms, 100 k-points, bands at 60 k-points): 27 s on 16 vCPUs (AMD EPYC).", "r²SCAN+rVV10 single point with density of states (16 atoms, 50 k-points, 400-point k-mesh for the density of states): 17 s on 16 vCPUs (AMD EPYC).", "r²SCAN+rVV10+SOC single point with density of states (16 atoms, 50 k-points, 400-point k-mesh for the density of states): 52 s on 16 vCPUs (AMD EPYC).", "Together these used 42 vCPU-minutes."]}}